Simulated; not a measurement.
{"formula": "Zr2V3Rh", "space_group": "R-3m", "property": "relaxed structure and formation energy", "method": {"name": "r²SCAN", "program": "dft", "known_error": "On alloys and other crystals with few anions or none in our tests, it missed measured formation enthalpies by 0.05 eV per atom and volumes by 1.5% on average. Its competing phases and elements may have used one too. Put on one zero, their energies agreed within 0.13 meV per atom in nine of ten, but about one magnetic run in fifty ended in another state."}, "notes": ["A learned potential took the relaxation's first steps, and DFT finished it. No distortion of lower symmetry was looked for, except any that an order of spins or orbitals brings, so the crystal may be unstable against one.", "The hull is built from a list of measured and predicted phases of these elements, in the same method. Most of those were relaxed by a learned potential and then loosely by DFT, which in a few left the potential's cell as it was.", "In our tests the cohesive energies of 22 transition metals missed by 0.4 eV per atom on average, and a compound carries its elements' errors in proportion.", "The states at the Fermi level are averaged over about 0.1 eV.", "The formation energy is relative to ω-Zr (lower in r²SCAN than its usual form), bcc V and fcc Rh.", "Our list of phases has no other structure of this formula, so none was compared."], "structure": {"cell": {"a": 5.177, "c": 12.784}, "sites": [["Zr", "6c", 0, 0, 0.3748], ["V", "9d", 0.5, 0, 0.5], ["Rh", "3a", 0, 0, 0]], "relaxed_in": "r²SCAN", "before_relaxation": {"source": "a calculated one from the Alexandria database", "space_group": "R-3m", "cell": {"a": 5.183, "c": 12.902}, "sites": [["Zr", "6c", 0, 0, 0.3748], ["V", "9d", 0.5, 0, 0.5], ["Rh", "3a", 0, 0, 0]]}}, "values": {"formation_energy_eV_per_atom": -0.329, "energy_above_hull_meV_per_atom": 0, "cohesive_energy_eV_per_atom": 5.47, "band_gap_eV": 0.0, "states_at_fermi_level_per_eV_per_atom": 0.48, "unenhanced_sommerfeld_coefficient_mJ_per_K2_per_mol_of_atoms": 1.14, "density_g_per_cm3": 7.36, "volume_Å3_per_atom": 16.48, "magnetic_order": "none", "dimensions_of_bonding": 3, "is_polar": false, "nearest_neighbours_Å": {"V–V": 2.59, "V–Rh": 2.6, "Zr–Rh": 3.04}, "neighbours": {"Zr": "3 Rh at 3.04 Å, 9 V (6 at 3.04 and 3 at 3.05 Å) and 4 Zr (3 at 3.17 and 1 at 3.20 Å)", "V": "4 V at 2.59 Å, 2 Rh at 2.60 Å and 6 Zr (4 at 3.04 and 2 at 3.05 Å) [icosahedron]", "Rh": "6 V at 2.60 Å and 6 Zr at 3.04 Å [icosahedron]"}, "lowest_mixture_of_other_formulas": [{"formula": "V15Rh", "space_group": "Pm-3m", "share_of_atoms": 0.533, "formation_energy_eV_per_atom": -0.111, "structure_is_by_analogy": true}, {"formula": "Zr7Rh3", "space_group": "P6_3mc", "share_of_atoms": 0.444, "formation_energy_eV_per_atom": -0.532, "structure_is_from": "Alexandria"}, {"formula": "Zr", "share_of_atoms": 0.022}], "energy_above_that_mixture_meV_per_atom": -34}, "notes_on_the_results": {"notes": ["The relaxed crystal is itself among the listed phases, one from Alexandria.", "No lower state came from starting with parallel or opposed spins."]}, "run_times": {"relaxation_and_ground_state": ["The learned potential PET-OMat, first guess at the structure, which DFT may not use (6 atoms): 7 s on 4 vCPUs (Intel Xeon).", "r²SCAN single point, 9 runs: from 6 s (6 atoms, 432 k-points, light settings) to 26 s (6 atoms, 432 k-points, spin-polarised, light settings) on 4 vCPUs (AMD EPYC), summing to 1.9 min.", "r²SCAN single point, 3 runs (12 atoms, spin-polarised, light settings): from 20 s (256 k-points) to 43 s (216 k-points) on 16 vCPUs (AMD EPYC), summing to 91 s.", "r²SCAN relaxation (6 atoms, 7×7×7 k-mesh, 5 steps): 12 s on 4 vCPUs (AMD EPYC).", "r²SCAN single point with band energies (6 atoms, 432 k-points, bands at 247 k-points): 19 s on 4 vCPUs (AMD EPYC).", "Together these used 35 vCPU-minutes."]}}